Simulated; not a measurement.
{"formula": "BaSrPt8B2", "space_group": "P6/mmm", "property": "optical response and colour of a metal", "method": {"name": "r²SCAN", "program": "dft", "known_error": "In our tests on 21 metals, its reflectance near 633 nm missed the measured one by 4 percentage points in the median, but by 19 to 28 in copper, TiN and AuAl₂, and in an earlier test by 38 in VN."}, "notes": ["The spectrum is that of independent particles, without local fields or spin–orbit coupling. The free electrons' damping isn't calculated, but taken as 0.1 eV. The transitions between bands are smeared by 0.1 eV, and their lifetimes, which would smooth peaks and dips, are left out.", "A reflectance is a flat surface's at normal incidence, and the colour is that of its mirror reflection in daylight. They and ε are means over polarisations. The film is free-standing and has that mean ε, and the sunlight is AM1.5G. The sphere is far smaller than the wavelength, and a value for a range is a mean over photon energy.", "The lowest plasmon is taken as the first energy at which ε₁ rises through zero with an ε₂ under 2, or under 5 if that zero is sharp. The strongest peak of energy loss can lie far higher. Over 8 eV ε₁ often grazes zero, so the plasmon can be many eV wide, and another zero could have counted. Its energy hasn't been tested against measurement."], "values": {"unscreened_plasma_energy_of_free_electrons_eV": 3.63, "least_unscreened_plasma_energy_over_polarisations_eV": 2.79, "polarisation_of_plasmon_and_onset": "along c", "lowest_plasmon_eV": 20.9, "interband_onset_eV": null, "reflectance_percent": {"450 nm": 48, "550 nm": 54, "633 nm": 56, "650 nm": 56}, "permittivity_at_633_nm": {"ε1": -1.1, "ε2": 22}, "interband_ε2": {"0.5 eV": 35, "0.75 eV": 34, "1 eV": 31, "1.25 eV": 31, "1.5 eV": 33, "2 eV": 21, "3 eV": 13, "5 eV": 5.5}, "plasmonic_quality_−ε1/ε2_at_633_nm": 0.05, "colour_CIELAB": {"L*": 79, "a*": -1, "b*": 5, "C*": 6}, "sunlight_absorbed_by_an_opaque_piece_percent": 42, "daylight_through_a_10_nm_film_percent": 23, "width_of_hyperbolic_range_eV": 0.0, "absorption_of_a_small_sphere_in_water_um2_per_um3": {"400 to 700 nm": 16, "700 to 1350 nm": 4.5}, "mean_interband_ε2_from_800_to_2500_nm": 33}, "structure": {"cell": {"a": 5.604, "c": 7.502}, "sites": [["Ba", "1a", 0, 0, 0], ["Sr", "1b", 0, 0, 0.5], ["Pt", "2c", "1/3", "2/3", 0], ["Pt", "6i", 0.5, 0, 0.3035], ["B", "2d", "1/3", "2/3", 0.5]], "relaxed_in": "r²SCAN", "starting_structure": "a calculated one from the Open Quantum Materials Database"}, "ground_state": {"method": "r²SCAN", "program": "dft", "energy_above_hull_meV_per_atom": 0, "magnetic_order": "none"}, "notes_on_the_results": {"notes": ["The free electrons' plasma energy is 3.63 eV (2.8 across c and 4.9 along c). The plasmon is given for light polarised along c, where the crystal conducts best. That polarisation's ε₁ first rises through zero at 1.24 eV, but with an ε₂ of 28 that is too damped to count as a plasmon. The lowest zero that is sharp, or has little loss, is the plasmon at 20.90 eV.", "Up to 8 eV, the mean ε₂ of the transitions between bands has a local peak of 5.6 at 7.0 eV. For light polarised along c, the ε₂ of the transitions between bands is already over 1 at 0.3 eV, the lowest energy that is looked at, so no onset is given. A clear window, in which it stays under 1 just above the plasmon, is looked for only where the plasmon lies under 5 eV.", "The absorption of a small sphere of it in water has no strong, clear peak between 0.5 and 5 eV, but rises to 78 μm² per μm³ by 5 eV. The sphere's plasmon needs ε₁ near −3.5 and a small ε₂.", "From 0.42 eV to 1.24 eV, ε₁ is negative for one polarisation and positive for another, and that is the widest of several such stretches. But to count as hyperbolic it has to be larger in size than ε₂ in both, and no such range is 0.05 eV wide. Within that stretch it comes nearest at 0.63 eV, where ε is 21 + 37i across c and −53 + 45i along c."]}, "run_times": {"this_property": ["r²SCAN single point with independent-particle optics (12 atoms, 384 k-points, 198 bands, k·p interpolation between the k-points): 3.2 min on 4 vCPUs (AMD EPYC)."]}}